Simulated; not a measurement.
{"formula": "MgS", "space_group": "R3m", "property": "surface energy and band edges", "of": {"face": "(1 0 -1 4)", "terminations": ["S, with Mg at 0.68 Å, Mg at 0.90 Å and S at 1.78 Å beneath it as cut", "Mg, with S at 0.68 Å, S at 0.90 Å and Mg at 1.78 Å beneath it as cut"]}, "method": {"name": "r²SCAN on a slab", "program": "dft"}, "notes": ["The cut isn't flat, but goes round some atoms.", "The cut breaks 8.9 Mg–S (2.45 to 2.46 Å) bonds per nm², for the two new faces together.", "The slab's two sides differ, so its energy and stress are their means, and any pair of numbers is in the order of the terminations.", "The slab is bare and stoichiometric. A learned potential (PET-OMat) chose its cut.", "The remaining notes are on the crystal's structure and ground state.", "The gap in r²SCAN is typically 20 to 30% too narrow, by our tests."], "caution": "Some of these results are doubtful; see the notes after them.", "values": {"mean_surface_energy_J_per_m2": null, "ionisation_energy_eV": null, "electron_affinity_eV": null}, "structure": {"cell": {"a": 4.022, "c": 48.572}, "sites": [["Mg", "3a", 0, 0, 0], ["Mg", "3a", 0, 0, 0.1332], ["Mg", "3a", 0, 0, 0.2663], ["Mg", "3a", 0, 0, 0.3999], ["Mg", "3a", 0, 0, 0.5331], ["S", "3a", 0, 0, 0.0505], ["S", "3a", 0, 0, 0.1837], ["S", "3a", 0, 0, 0.317], ["S", "3a", 0, 0, 0.4505], ["S", "3a", 0, 0, 0.5836]], "relaxed_in": "r²SCAN", "starting_structure": "a calculated one from the Alexandria database", "slab": {"atoms": 60, "thickness_A": 20.1, "surface_cell": {"a": 4.02, "b": 16.84, "gamma": 90.0}}}, "ground_state": {"method": "r²SCAN", "program": "dft", "energy_above_hull_meV_per_atom": 24, "magnetic_order": "none"}, "notes_on_the_results": {"notes": ["As cut, the slab has an electric field inside, from a polar cut or from charge that passes between its sides, and it wasn't relaxed. Another termination of this face needn't have one. Such a field tilts a slab's levels, and makes its energy depend on its thickness. So its figures are unreliable, and none is given as a value.", "The remaining notes are on the crystal's structure and ground state.", "The crystal lies 24 meV per atom above another structure of this formula, a measured one (COD 9008672) in space group Fm-3m."], "on_the_method": {"known_error": "None applies, since it gives no value."}}, "run_times": {"this_property": ["The learned potential PET-OMat, first guess at the structure, which DFT may not use (10 atoms): 7 s on 4 vCPUs (AMD EPYC).", "The learned potential PET-OMat, screening and relaxations of candidate slabs, 5 runs (at most 128 atoms): from 62 s (1 face) to 5.1 min (14 faces) on 16 vCPUs (AMD EPYC), summing to 11 min.", "r²SCAN relaxation in a fixed cell, 6 runs (cell with vacuum): from 12 s (60 atoms, 3 k-points, 4 steps) to 74 s (100 atoms, 2 k-points, 5 steps) on 16 vCPUs, summing to 3.5 min.", "r²SCAN single point, 24 runs: from 8 s (60 atoms, 2 k-points, cell with vacuum) to 6.0 min (100 atoms, 28 k-points, cell with vacuum) on 16 vCPUs, summing to 33 min.", "r²SCAN single point, 6 runs: from 14 s (10 atoms, 72 k-points) to 45 s (60 atoms, 2 k-points, cell with vacuum) on 4 vCPUs (Intel Xeon), summing to 2.8 min.", "r²SCAN single point with band energies, 3 runs (6 k-points, bands at 17 k-points, cell with vacuum): from 1.8 min to 5.3 min (both of those: 100 atoms) on 16 vCPUs, summing to 11 min.", "r²SCAN single point with band energies, 2 runs (10 atoms, bands at 1 k-point): 8 s (25 k-points) and 9 s (49 k-points) on 4 vCPUs (Intel Xeon).", "HSE06 single point with band energies (10 atoms, 25 k-points, bands at 1 k-point): 9 s on 16 vCPUs (Intel Xeon).", "HSE06 single point, 3 runs (60 atoms, 2 k-points, cell with vacuum): 50 s to 1.9 min each on 16 vCPUs, summing to 4.1 min.", "Together these used 17 vCPU-hours.", "These runs were for 8 cuts of its faces together."]}}